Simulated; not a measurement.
{"series": "I on Te's site in different crystals", "what_changes": "the host, in order of its band gap", "about": "These values are gathered from the members' own records, and the series may have further members that aren't given here. A pair of members is compared in the methods that have both. The methods disagree on it if two put it in opposite orders, each by more than any stated margin, and it's otherwise too close to tell if one is within that margin. Signs are counted likewise. A percentage is null where the mean size is within the margin. Agreement between methods doesn't show that they're right.", "quantities": [{"quantity": "the donor level, at which it stops being positive, in eV below the conduction-band bottom", "methods_and_checks": ["Each member is one guest atom in a supercell at one k-point, corrected for the cell's size, and usually by a larger cell in r²SCAN, which in narrow gaps has four. With VASP its structures were searched for in PBEsol and relaxed in r²SCAN, with rVV10 where that is named. The hybrids HSE06 and DD-RSH-CAM, in our DFT code, start mainly from those and from each other's, and r²SCAN's levels are set against HSE06's band edges, so the three aren't independent. Spin–orbit coupling is left out. Where an element has several sites, members may be on different ones. A value that isn't settled is left out, and the members' own records have further doubts. On 104 measured levels r²SCAN was 14% of the gap off on average, which passed our mark. It missed on 3d metals on a site and in Ge. On 105 measured levels HSE06 was 13% of the gap off on average, which passed our mark. It missed on 3d metals on a site, on interstitials and in Ge. On 98 measured levels DD-RSH-CAM was 16% of the gap off on average, which passed our mark. It missed on 3d metals on a site, on interstitials, in Ge, on single acceptors, on interstitial hydrogen and on 3d metals. The tests of the method as it's run here weren't blind: the calculation, and our rules for which values count, were refined after results on those cases had been seen, though nothing was fitted to them. In earlier blind tests against measurement, all three passed our mark on hydrogen and missed it on single donors, and r²SCAN passed it on 3d metals and missed it on single acceptors. A level in the gap is never negative, so the tally of signs says nothing here."], "members": [{"member": "Sb2Te3 (R-3m)", "note": "A hydrogen-like model gives it in each method.", "r²SCAN+rVV10": 0.0, "HSE06": 0.0, "DD-RSH-CAM": 0.0}, {"member": "Te (P3_121)", "note": "A hydrogen-like model gives it in each method.", "r²SCAN+rVV10": 0.0, "HSE06": 0.0, "DD-RSH-CAM": 0.0}, {"member": "BiSbTe3 (P2/m)", "note": "A hydrogen-like model gives it in each method.", "r²SCAN+rVV10": 0.0, "HSE06": 0.0, "DD-RSH-CAM": 0.0}, {"member": "GeTe (R3m)", "note": "A hydrogen-like model gives it in each method.", "r²SCAN+rVV10": 0.0, "HSE06": 0.0, "DD-RSH-CAM": 0.0}, {"member": "As2Te3 (C2/m)", "note": "It is (+1/−1) in each method.", "r²SCAN+rVV10": 0.33, "HSE06": 0.3, "DD-RSH-CAM": 0.3}, {"member": "Bi3SbTe6 (R-3m)", "note": "A hydrogen-like model gives it in each method.", "r²SCAN+rVV10": 0.0, "HSE06": 0.0, "DD-RSH-CAM": 0.0}, {"member": "Bi2Te3 (R-3m)", "note": "A hydrogen-like model gives it in each method.", "r²SCAN+rVV10": 0.0, "HSE06": 0.0, "DD-RSH-CAM": 0.0}, {"member": "MoTe2 (P6_3/mmc)", "r²SCAN+rVV10": 0.16, "HSE06": 0.39, "DD-RSH-CAM": 0.39}, {"member": "CdTe (F-43m)", "note": "A hydrogen-like model gives it in each method.", "r²SCAN+rVV10": 0.01, "HSE06": 0.01, "DD-RSH-CAM": 0.01}, {"member": "ZnTe (F-43m)", "note": "It is (+1/−1) in each method.", "r²SCAN+rVV10": 0.23, "HSE06": 0.13, "DD-RSH-CAM": 0.37}, {"member": "Mg3CdTe4 (P-43m)", "note": "It is (+1/−1) in each method.", "r²SCAN+rVV10": 0.15, "HSE06": 0.12, "DD-RSH-CAM": 0.34}], "agreement": {"margin": 0.05, "all methods": {"on_each_member's_sign": {"agree": 4, "disagree": 0, "too_close_to_tell": 7}, "on_each_pair's_order": {"agree": 28, "disagree": 3, "too_close_to_tell": 24}}, "HSE06 against r²SCAN+rVV10": {"on_each_member's_sign": {"agree": 4, "disagree": 0, "too_close_to_tell": 7}, "on_each_pair's_order": {"agree": 30, "disagree": 2, "too_close_to_tell": 23}, "mean_difference": 0.00636, "mean_absolute_difference_as_percent_of_the_mean_size": 44.3, "mean_absolute_difference_in_changes_between_members_as_percent_of_their_mean_size": 55.4}, "DD-RSH-CAM against r²SCAN+rVV10": {"on_each_member's_sign": {"agree": 4, "disagree": 0, "too_close_to_tell": 7}, "on_each_pair's_order": {"agree": 28, "disagree": 2, "too_close_to_tell": 25}, "mean_difference": 0.0482, "mean_absolute_difference_as_percent_of_the_mean_size": 67.0, "mean_absolute_difference_in_changes_between_members_as_percent_of_their_mean_size": 73.8}}}, {"quantity": "the acceptor level, at which it turns negative, in eV above the valence-band top", "methods_and_checks": ["Each member is one guest atom in a supercell at one k-point, corrected for the cell's size, and usually by a larger cell in r²SCAN, which in narrow gaps has four. With VASP its structures were searched for in PBEsol and relaxed in r²SCAN, with rVV10 where that is named. The hybrids HSE06 and DD-RSH-CAM, in our DFT code, start mainly from those and from each other's, and r²SCAN's levels are set against HSE06's band edges, so the three aren't independent. Spin–orbit coupling is left out. Where an element has several sites, members may be on different ones. A value that isn't settled is left out, and the members' own records have further doubts. On 104 measured levels r²SCAN was 14% of the gap off on average, which passed our mark. It missed on 3d metals on a site and in Ge. On 105 measured levels HSE06 was 13% of the gap off on average, which passed our mark. It missed on 3d metals on a site, on interstitials and in Ge. On 98 measured levels DD-RSH-CAM was 16% of the gap off on average, which passed our mark. It missed on 3d metals on a site, on interstitials, in Ge, on single acceptors, on interstitial hydrogen and on 3d metals. The tests of the method as it's run here weren't blind: the calculation, and our rules for which values count, were refined after results on those cases had been seen, though nothing was fitted to them. In earlier blind tests against measurement, all three passed our mark on hydrogen and missed it on single donors, and r²SCAN passed it on 3d metals and missed it on single acceptors. A level in the gap is never negative, so the tally of signs says nothing here."], "members": [{"member": "Sb2Te3 (R-3m)", "note": "None is counted, though there may be one, in each method."}, {"member": "Te (P3_121)", "note": "None was found in each method."}, {"member": "BiSbTe3 (P2/m)", "note": "None is counted, though there may be one, in each method."}, {"member": "GeTe (R3m)", "note": "None is counted, though there may be one, in each method."}, {"member": "As2Te3 (C2/m)", "note": "It is (+1/−1) in each method.", "r²SCAN+rVV10": 0.43, "HSE06": 0.43, "DD-RSH-CAM": 0.3}, {"member": "Bi3SbTe6 (R-3m)", "note": "None is counted, though there may be one, in each method."}, {"member": "Bi2Te3 (R-3m)", "note": "None is counted, though there may be one, in each method."}, {"member": "MoTe2 (P6_3/mmc)", "r²SCAN+rVV10": 1.19, "HSE06": 0.96, "DD-RSH-CAM": 0.9}, {"member": "CdTe (F-43m)", "note": "None was found in each method."}, {"member": "ZnTe (F-43m)", "note": "It is (+1/−1) in each method.", "r²SCAN+rVV10": 2.09, "HSE06": 2.19, "DD-RSH-CAM": 2.44}, {"member": "Mg3CdTe4 (P-43m)", "note": "It is (+1/−1) in each method.", "r²SCAN+rVV10": 2.6, "HSE06": 2.63, "DD-RSH-CAM": 3.02}], "agreement": {"margin": 0.05, "all methods": {"on_each_member's_sign": {"agree": 4, "disagree": 0}, "on_each_pair's_order": {"agree": 6, "disagree": 0}}, "HSE06 against r²SCAN+rVV10": {"on_each_member's_sign": {"agree": 4, "disagree": 0}, "on_each_pair's_order": {"agree": 6, "disagree": 0}, "mean_difference": -0.025, "mean_absolute_difference_as_percent_of_the_mean_size": 5.7, "mean_absolute_difference_in_changes_between_members_as_percent_of_their_mean_size": 13.8}, "DD-RSH-CAM against r²SCAN+rVV10": {"on_each_member's_sign": {"agree": 4, "disagree": 0}, "on_each_pair's_order": {"agree": 6, "disagree": 0}, "mean_difference": 0.0875, "mean_absolute_difference_as_percent_of_the_mean_size": 18.9, "mean_absolute_difference_in_changes_between_members_as_percent_of_their_mean_size": 35.2}}}, {"quantity": "formation energy from the elements at 0 K, with the Fermi level in mid-gap, in eV", "methods_and_checks": ["The guest comes from its element at 0 K, and any atom that it replaces returns to its own, so no compound limits their chemical potentials. The Fermi level is in the middle of HSE06's gap, and each method has its own lowest charge there. The elements have r²SCAN's structures and magnetic orders in each method, but for weak moments and moves worth under 0.05 eV, and any change that r²SCAN found in a larger supercell is added in each. Unless it's noted otherwise, the r²SCAN and rev-vdW-DF2 values are VASP's, shifted by our DFT code's difference from it on single points in r²SCAN. The HSE06 value comes from the same code and supercells as its levels, with no dispersion forces. The rev-vdW-DF2 value comes from single points in VASP on r²SCAN's structures and spins, at each charge within 0.5 eV of the lowest in r²SCAN. HSE06's and rev-vdW-DF2's formation energies haven't been checked against measurements."], "members": [{"member": "Sb2Te3 (R-3m)", "r²SCAN+rVV10": 0.08, "HSE06": 0.06, "rev-vdW-DF2": 0.1}, {"member": "Te (P3_121)", "r²SCAN+rVV10": 0.34, "HSE06": 0.46, "rev-vdW-DF2": 0.24}, {"member": "BiSbTe3 (P2/m)", "r²SCAN+rVV10": -0.05, "HSE06": -0.05, "rev-vdW-DF2": -0.03}, {"member": "GeTe (R3m)", "r²SCAN+rVV10": 0.56, "HSE06": 0.59, "rev-vdW-DF2": 0.46}, {"member": "As2Te3 (C2/m)", "r²SCAN+rVV10": 0.19, "HSE06": 0.22, "rev-vdW-DF2": 0.15}, {"member": "Bi3SbTe6 (R-3m)", "r²SCAN+rVV10": -0.09, "HSE06": -0.08, "rev-vdW-DF2": -0.1}, {"member": "Bi2Te3 (R-3m)", "r²SCAN+rVV10": -0.18, "HSE06": -0.17, "rev-vdW-DF2": -0.18}, {"member": "MoTe2 (P6_3/mmc)", "r²SCAN+rVV10": 0.73, "HSE06": 0.91, "rev-vdW-DF2": 0.71}, {"member": "CdTe (F-43m)", "r²SCAN+rVV10": -0.01, "HSE06": 0.02, "rev-vdW-DF2": -0.02}, {"member": "ZnTe (F-43m)", "r²SCAN+rVV10": 0.7, "HSE06": 0.72, "rev-vdW-DF2": 0.66}, {"member": "Mg3CdTe4 (P-43m)", "r²SCAN+rVV10": 0.14, "HSE06": 0.19, "rev-vdW-DF2": 0.1}], "agreement": {"margin": 0.1, "all methods": {"on_each_member's_sign": {"agree": 6, "disagree": 0, "too_close_to_tell": 5}, "on_each_pair's_order": {"agree": 45, "disagree": 0, "too_close_to_tell": 10}}, "HSE06 against r²SCAN+rVV10": {"on_each_member's_sign": {"agree": 7, "disagree": 0, "too_close_to_tell": 4}, "on_each_pair's_order": {"agree": 47, "disagree": 0, "too_close_to_tell": 8}, "mean_difference": 0.0418, "mean_absolute_difference_as_percent_of_the_mean_size": 16.3, "mean_absolute_difference_in_changes_between_members_as_percent_of_their_mean_size": 15.9}, "rev-vdW-DF2 against r²SCAN+rVV10": {"on_each_member's_sign": {"agree": 6, "disagree": 0, "too_close_to_tell": 5}, "on_each_pair's_order": {"agree": 45, "disagree": 0, "too_close_to_tell": 10}, "mean_difference": -0.0291, "mean_absolute_difference_as_percent_of_the_mean_size": 13.0, "mean_absolute_difference_in_changes_between_members_as_percent_of_their_mean_size": 12.5}}}]}